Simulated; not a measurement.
{"subject": "Segregation of O as an interstitial to the coincidence interface of B20 CoSi(001) with Ti(0001)", "series": ["Guests as interstitials at the coincidence interface of B20 CoSi(001) with Ti(0001), in which the guest changes", "O as an interstitial at the interfaces of CoSi (B20), in which the other material or the faces that meet changes"], "method": "Plane-wave PAW r²SCAN, at a cutoff of 540 eV, with no spin–orbit coupling, zero-point energy or entropy. The periodic cell has 204 sites and one guest for every 1.15 nm² of the interface, 8.8 Å from its images. Its size is fixed, and its second interface, whose atoms are held, is 13.6 Å away across the CoSi. The learned potential PET-MAD proposed forms at the interface from 66 starts. r²SCAN relaxed 7 of those forms, mostly the likeliest to be lowest. The perfect crystal, in a cell of 128 sites, was searched likewise. Throughout, the perfect crystal included, the guest is an added atom. It may prefer another sort of site, which isn't compared here. A guest beside a vacancy wasn't tried, and a large one may lie lower there. Nor was it tried on the sites of the Ti or inside that, where it may lie lower. Relaxations ran to 0.015 eV/Å, looser than the program's default, on 3 k-points with a Gaussian smearing of 0.25 eV. Each energy is a single point on 22 k-points, at a smearing of 0.15 eV, with a search for lower electronic states, extrapolated to no smearing. In those the program solves a few k-points and interpolates to the rest, which isn't its default, and the search's trials take a coarser mesh. The other cells' meshes are about as dense. The other methods are such single points on r²SCAN's lowest structures, scaled to their own volume of CoSi: PBEsol (510 eV, lengths × 1.0007) and RPBE (510 eV, lengths × 1.0174). Neighbours are an element's atoms up to 1.25 times as far as its nearest. A Bader charge is left out where the program warned that the basins are ill-defined. A segregation energy is a form's energy less that of the guest's lowest form in the perfect crystal, so a negative one means that the interface binds it. Whether the guest would dissolve or precipitate isn't tested.", "known_errors": "In our tests on 6 cases at interfaces, twice the area moved the lowest segregation energy by 0.04 eV on average (8% of the mean size, and at most 0.11 eV), and the change in the work of separation by 0.07 eV on average (8% of the mean size, and at most 0.18 eV). Harder searches on other potentials found a form over 0.05 eV lower, in the bulk or at the interface, in none of 20 random cases, and on the faces in 4 of 20. None of those tests had a compound wire or SiO2. An added guest in a conducting compound has many forms. ", "lab_check": "Too few measurements could be compared to pass or fail our segregation energies at interfaces. Against the only one, a loosely measured enthalpy at Al's interface with Al₂O₃, r²SCAN bound the guest too weakly, by 57% of the measured size.", "clean_interface": {"method": "r²SCAN", "surface_cells_of_wire_and_partner": [6, 15], "angle_between_their_shortest_lattice_vectors_deg": 0.0, "wire_strain_percent": 0, "partner_principal_strains_percent": [3.4, -0.5], "wire_thickness_A": 13.6, "partner_thickness_A": 8.8, "wire_atoms_in_a_full_layer": 24, "wire_atoms_added_at_the_interface": 0, "wires_outer_layers": [{"atoms": 24, "spacing_from_the_partners_first_layer_A": 2.34}], "pairs_across_the_interface": {"Co-Ti": {"shortest_A": 2.24, "within_3.43_A": {"pairs_per_nm2": 28.6, "mean_A": 2.86}}, "Si-Ti": {"shortest_A": 2.48, "within_3.25_A": {"pairs_per_nm2": 24.3, "mean_A": 2.77}}}, "work_of_separation_J_m2": 3.89, "work_of_parting_one_layer_within_the_wire_J_m2": 3.43, "partner": "Every layer of it has distorted, by 0.4 to 0.59 Å.", "doubts": ["Some of these results are doubtful; see the notes after them."], "found_by": "learned potentials' searches over translations and the number of the wire's formula units, with the lowest forms relaxed in r²SCAN. The orientation and termination were chosen, and the interface was kept sharp.", "notes_on_the_results": {"doubts": ["It has an electronic state 0.20 eV a cell below the one in which it was relaxed."]}}, "doubts": ["Some of these results are doubtful; see the notes after them."], "in_the_perfect_crystal": [{"form": "interstitial", "r²SCAN": {"nearest_site_of_the_clean_cell_A": 1.38, "guest_to_neighbours_A": {"Si": [1.7, 1.72], "Co": [1.83, 1.87]}, "guest_Voronoi_volume_A3": 7.9, "largest_move_of_the_host_A": 0.35, "guest_Bader_charge_e": -1.62}}, {"form": "interstitial", "r²SCAN": {"nearest_site_of_the_clean_cell_A": 1.24, "guest_to_neighbours_A": {"Si": [1.66, 1.89], "Co": [1.83, 1.94]}, "guest_Voronoi_volume_A3": 7.8, "largest_move_of_the_host_A": 0.46, "guest_Bader_charge_e": -1.56, "above_the_lowest_eV": 1.09}}], "at_the_interface": [{"form": "interstitial, 1.2 Å from the plane, towards the Ti", "such_places_per_nm2": 0.87, "r²SCAN": {"nearest_site_of_the_clean_cell_A": 1.19, "guest_to_neighbours_A": {"Ti": [1.92, 1.92, 1.95, 1.96]}, "guest_Voronoi_volume_A3": 10.9, "largest_move_of_the_host_A": 0.85, "segregation_energy_eV": -6.01}}, {"form": "interstitial, 1.2 Å from the plane, towards the Ti", "such_places_per_nm2": 0.87, "r²SCAN": {"nearest_site_of_the_clean_cell_A": 1.54, "guest_to_neighbours_A": {"Ti": [1.88, 1.93, 1.93, 1.97]}, "guest_Voronoi_volume_A3": 10.8, "largest_move_of_the_host_A": 0.45, "segregation_energy_eV": -6.0}}, {"form": "interstitial, 1.4 Å from the plane, towards the Ti", "such_places_per_nm2": 0.87, "r²SCAN": {"nearest_site_of_the_clean_cell_A": 1.75, "guest_to_neighbours_A": {"Ti": [1.9, 1.91, 1.93, 1.99]}, "guest_Voronoi_volume_A3": 11.3, "largest_move_of_the_host_A": 0.24, "segregation_energy_eV": -5.92}}, {"form": "interstitial, 1.4 Å from the plane, towards the Ti", "such_places_per_nm2": 0.87, "r²SCAN": {"nearest_site_of_the_clean_cell_A": 1.67, "guest_to_neighbours_A": {"Ti": [1.86, 1.87, 1.89, 1.91]}, "guest_Voronoi_volume_A3": 10.3, "largest_move_of_the_host_A": 0.22, "segregation_energy_eV": -5.51}}, {"form": "interstitial, 1.1 Å from the plane, towards the Ti", "such_places_per_nm2": 0.87, "r²SCAN": {"nearest_site_of_the_clean_cell_A": 1.85, "guest_to_neighbours_A": {"Ti": [1.95, 1.97, 1.99, 2.04], "Co": [2.09]}, "guest_Voronoi_volume_A3": 10.2, "largest_move_of_the_host_A": 0.92, "guest_Bader_charge_e": -1.37, "segregation_energy_eV": -5.46}}], "lowest_form": {"segregation_energy_eV": {"r²SCAN": -6.01, "PBEsol": -5.97, "RPBE": -5.7}, "agreement": "The methods agree on the sign. In r²SCAN, PBEsol and RPBE the interface binds the guest. They span 0.31 eV, or 5% of the largest."}, "cohesion": {"method": "The cell is parted between its two materials by 13 Å of vacuum, with a dipole correction, and relaxed. The change in the work of separation is the guest's energy on the faces less that in its lowest form at the interface (Rice and Wang's measure), so a positive one strengthens it and a negative one embrittles it. This is ideal brittle parting, with no plasticity, and it matters only as far as the guest gathers there. r²SCAN relaxed 6 of the potential's forms on the faces. The two materials stay joined at the cell's second interface.", "lab_check": "This sort missed its lab check, of the sign of a guest's effect on adhesion. With the guest in the lowest form that counted on either face, r²SCAN (in some cases r²SCAN+rVV10) had the right sign in 12 of 13 cases where it lowers a measured adhesion, and in 6 of 11 where it raises one (3 of 11 before we found values on oxides' faces unsound, and stopped counting them). With the guest kept on the wire's face those were 9 of 13 and 9 of 11. Most of the measurements are loose, and a bare face can be far more reactive than a real one.", "doubts": ["Some of these results are doubtful; see the notes after them."], "with_the_guest_on_the_face_of_the_wire": {"form": "added, 1.0 Å beyond the outermost plane of the face of CoSi", "r²SCAN": {"guest_to_neighbours_A": {"Si": [1.73, 1.82], "Co": [2.0]}, "largest_move_of_the_host_A": 0.33, "guest_Bader_charge_e": -1.57, "change_in_work_function_eV": 0.1, "segregation_energy_eV": -4.05}, "change_in_work_of_separation_eV_per_guest": {"r²SCAN": 1.96, "PBEsol": 1.95, "RPBE": 1.74}, "at_this_coverage": {"r²SCAN": {"J_m2": 0.27, "percent_of_the_clean_work": 7.0}}, "agreement": "The methods agree on the sign. In r²SCAN, PBEsol and RPBE it raises the work of this parting, which isn't the easiest. They span 0.22 eV, or 11% of the largest."}, "with_the_guest_on_the_face_of_the_other_material": {"form": "added, 0.9 Å beyond the outermost plane of the face of Ti", "r²SCAN": {"guest_to_neighbours_A": {"Ti": [1.9, 1.91, 1.99]}, "largest_move_of_the_host_A": 0.16, "change_in_work_function_eV": 0.03, "segregation_energy_eV": -7.17}, "change_in_work_of_separation_eV_per_guest": {"r²SCAN": -1.16, "PBEsol": -1.24, "RPBE": -1.3}, "at_this_coverage": {"r²SCAN": {"J_m2": -0.16, "percent_of_the_clean_work": -4.1}}, "agreement": "The methods agree on the sign. In r²SCAN, PBEsol and RPBE it lowers the work of separation of the interface. They span 0.14 eV, or 11% of the largest."}, "notes_on_the_results": {"doubts": ["In r²SCAN, PBEsol and RPBE, on the faces, the cell without the guest is magnetic, and the guest can change its moments.", "The clean CoSi parts more easily within itself, so this isn't where the joint would break, and its own atoms may also gain by staying on the other face."]}}, "structure": {"about": "The lowest form at the interface, relaxed in r²SCAN, in Å, from the guest outwards. The interface is normal to z.", "cell": [[8.764, 0.0, 0.0], [-4.382, 13.147, 0.0], [-0.557, 0.852, 22.426]], "atoms": "O 0.00 0.00 0.00; Ti 1.70 -0.88 -0.06; Ti -1.33 -1.35 -0.33; Ti -0.01 1.91 -0.43; Ti -0.19 0.08 1.95; Si 0.02 -0.58 -2.96; Si 1.41 1.46 -2.40; Ti -2.68 1.74 0.19; Co -2.21 -0.57 -2.33; Co 2.35 -0.64 -2.25; Ti 1.65 2.26 1.87; Ti -2.80 -0.44 1.92; Co -0.85 1.54 -3.10; Ti 3.21 1.59 -0.48; Ti -1.06 -2.62 2.31; Ti -1.03 2.75 2.21; Si 1.33 -2.70 -2.19; Ti 1.61 -3.04 1.86; Ti 0.01 -3.89 -0.34; Ti 3.31 0.07 2.12; Si -3.22 1.50 -2.23; Co -0.88 -2.80 -2.99; Ti 1.52 -1.17 4.03; Ti 0.60 1.41 4.29; Si 0.03 3.73 -2.75; Si -3.08 -2.72 -2.16; Ti -2.67 -3.81 0.14; Ti -1.16 -0.71 4.47; Ti 1.66 4.37 0.05; Ti -1.33 4.47 -0.32; Ti 4.59 -0.85 -0.55; Co -2.20 3.55 -2.18; Co 2.29 3.62 -2.13; Ti 3.20 -3.52 -0.52; Co 1.33 -1.88 -4.36; Si -2.18 0.28 -4.48; Co 3.49 1.53 -3.24; Si 2.18 0.25 -4.52; Ti -2.81 1.49 3.99; Co 1.30 2.52 -4.40; Co 0.05 0.31 -5.31; Ti 4.32 -2.59 1.88; Co 3.50 -2.81 -3.09; Si 4.40 -0.57 -3.16; Ti -4.47 2.68 1.94; Si -0.82 -1.93 -5.19; Ti -0.10 -5.25 2.02; Co -3.03 -1.91 -4.40; Ti -0.08 5.34 1.96; Si -0.01 -5.01 -2.80; Ti 3.31 1.95 4.32; Co -2.17 -4.94 -2.08; Ti 0.62 -3.78 4.37; Si -0.83 2.47 -5.21; Ti -3.83 -1.10 4.28; Co 2.22 -5.05 -2.08; Co -3.06 2.46 -4.41; Ti -2.81 4.89 1.93; Ti 1.53 4.07 4.07; Ti -4.30 4.15 -0.44; Ti -2.87 -3.79 4.16; Ti 1.72 -6.08 0.17; Si -2.19 -4.13 -4.32; Ti 3.27 -3.28 4.36; Si 2.18 -4.14 -4.33; Si 1.35 5.88 -2.14; Ti -1.18 4.55 4.40; Si -4.38 3.74 -3.04; Ti 3.37 -5.17 2.28; Ti -1.14 -6.48 -0.39; Co 0.05 -4.07 -5.19; Si 3.56 -1.94 -5.24; Co -0.88 5.88 -2.93; Ti -1.10 2.35 6.11; Si -2.18 4.61 -4.34; Si 2.17 4.63 -4.36; Ti 0.48 -0.18 6.74; Si 3.56 2.47 -5.28; Co -4.33 0.31 -5.35; Ti 3.22 -0.03 6.11; Si -3.08 5.87 -2.08; Co -2.14 -0.61 -6.59; Si 1.36 1.65 -6.63; Co 2.24 -0.61 -6.60; Ti -1.16 -2.90 6.27; Co 0.04 4.71 -5.23; Ti -3.81 4.14 4.35; Ti -2.74 0.23 6.58; Si 4.39 -4.94 -2.79; Ti 1.77 2.45 6.55; Si 1.35 -2.75 -6.58; Si -0.01 -0.53 -7.44; Si -3.01 1.65 -6.64; Ti 1.81 -2.75 6.73; Ti -1.17 -5.94 4.51; Ti 4.48 -6.07 -0.26; Co 1.31 -6.29 -4.24; Co -0.87 1.61 -7.48; Si -3.02 -2.75 -6.59; Co -2.15 3.79 -6.53; Co 2.22 3.81 -6.54; Ti -5.44 5.30 2.28; Co 4.44 -4.07 -5.21; Co -0.87 -2.77 -7.44; Ti 0.57 6.71 4.38; Si -0.83 -6.30 -5.12; Ti -3.83 2.77 6.77; Co -4.33 4.70 -5.24; Ti 0.40 5.03 6.61; Si -0.01 3.85 -7.38; Ti -2.89 6.72 4.08; Co 3.50 1.61 -7.50; Co -5.28 5.87 -3.00; Co -2.15 -4.98 -6.48; Co 2.23 -4.98 -6.48; Co -0.54 1.31 8.35; Ti 6.06 -5.71 2.02; Si -1.44 -1.05 8.39; Ti 0.48 -5.29 6.75; Ti 4.90 -2.33 6.70; Si 4.37 -0.54 -7.46; Co 3.50 -2.77 -7.45; Ti 3.15 -5.45 6.04; Si -0.02 -4.92 -7.34; Si 3.55 -6.31 -5.09; Ti -2.64 5.31 6.73; Si 2.93 -1.03 8.43; Si 1.36 6.04 -6.53; Co 1.30 -1.85 -8.74; Co -0.45 -3.16 8.47; Si -2.20 0.30 -8.82; Si 2.17 0.30 -8.83; Si -1.45 3.53 8.37; Co 1.30 2.54 -8.75; Co 3.84 1.20 8.35; Si 1.63 1.20 9.05; Si -3.02 6.03 -6.52; Co 0.72 -0.96 9.32; Si -4.39 3.85 -7.40; Co -3.07 -1.85 -8.74; Co 5.69 -6.27 -4.25; Co -0.88 5.99 -7.39; Si -2.76 1.25 9.08; Co -3.08 2.54 -8.75; Si 2.99 3.54 8.46; Co 0.03 0.36 -9.69; Ti -5.57 5.00 6.26; Si -0.84 -1.88 -9.61; Co 3.79 -3.27 8.49; Si 4.37 -4.92 -7.35; Si 2.17 -4.08 -8.72; Co 0.75 3.50 9.22; Si -2.21 -4.09 -8.73; Si -0.83 2.50 -9.62; Co -3.65 -0.95 9.24; Si -2.74 -3.20 9.09; Si 1.62 -3.20 9.36; Si -2.20 4.68 -8.74; Si 2.18 4.68 -8.76; Si -1.35 -5.30 8.63; Ti 5.69 -5.15 6.82; Co -0.58 5.81 8.50; Co 0.03 -4.01 -9.59; Si 2.77 -5.32 8.49; Si 3.55 -1.88 -9.60; Si 3.54 2.49 -9.62; Co -3.64 3.51 9.32; Si -0.59 0.37 10.58; Co -4.34 0.35 -9.69; Co 0.03 4.73 -9.61; Co 1.30 -6.23 -8.66; Si 1.65 5.66 9.09; Co -1.46 -1.90 10.57; Co -5.27 5.99 -7.40; Co 0.72 -5.30 9.51; Co -1.44 2.53 10.53; Co 2.97 -1.88 10.61; Co -2.15 -0.55 -10.97; Co 2.24 -0.55 -10.96; Co 2.93 2.50 10.54; Si 3.81 0.36 10.58; Si -2.75 5.64 9.35; Si 1.35 1.69 -11.06; Co -4.83 5.74 8.44; Co 4.43 -4.01 -9.59; Si 1.35 -2.69 -10.96; Si -0.84 -6.26 -9.53; Si -0.60 -4.01 10.75; Si -3.02 1.68 -11.02; Co -4.35 4.73 -9.60; Si -0.55 4.77 10.63; Si -3.02 -2.70 -11.00; Co -2.14 3.83 -10.89; Co 2.22 3.83 -10.92; Si 3.55 -6.26 -9.52; Co 5.14 -5.30 9.41; Si 3.82 -4.03 10.73; Co 5.69 -6.23 -8.67; Co 2.23 -4.93 -10.83; Co -2.16 -4.93 -10.86; Si 1.36 6.06 -10.92; Si -4.96 4.75 10.67; Si -3.02 6.07 -10.86; Co -1.44 6.93 10.70; Co -5.84 6.86 10.68"}, "notes_on_the_results": {"doubts": ["r²SCAN gives CoSi moments here that are probably that functional's error, and which have moved its values at such interfaces by up to about 30%. So the other methods are the better guide.", "In r²SCAN, in the perfect crystal, the final single point has forces of up to 0.46 eV/Å, so the form may lie somewhat lower.", "In r²SCAN, at the interface, the cell without the guest is magnetic, which may be an artefact."]}, "run_times": ["relaxations with the learned potential PET-MAD, which propose the guest's sites, 4 runs (128 to 204 atoms): 274 to 679 s each on 16 vCPUs (AMD EPYC).", "r²SCAN relaxation, 4 runs (128 to 129 atoms): 108 to 487 s each on 8 vCPUs (AMD EPYC, Intel Xeon).", "r²SCAN single point, with a search for lower electronic states, in the DFT code, 2 runs (128 to 129 atoms): 33 to 55 s each on one H200.", "r²SCAN single point, with a search for lower electronic states, in the DFT code, 7 runs (129 to 205 atoms): 67 to 515 s each on one H100.", "PBEsol stresses of the perfect crystal, for its lattice, in the DFT code (8 atoms): 11 s on 16 vCPUs (AMD EPYC).", "PBEsol single point, with a search for lower electronic states, in the DFT code, 2 runs (128 to 129 atoms): 22 to 33 s each on one H200.", "RPBE stresses of the perfect crystal, for its lattice, in the DFT code (8 atoms): 11 s on 16 vCPUs (AMD EPYC).", "RPBE single point, with a search for lower electronic states, in the DFT code, 8 runs (128 to 205 atoms): 27 to 88 s each on one H100.", "r²SCAN relaxation, 10 runs (204 to 205 atoms): 330 to 845 s each on 16 vCPUs (AMD EPYC, Intel Xeon).", "r²SCAN relaxation, 10 runs (204 to 205 atoms): 20 to 62 s each on one H100.", "r²SCAN single point, with a search for lower electronic states, in the DFT code, 5 runs (205 atoms): 3,110 to 9,023 s each on 32 vCPUs (Intel Xeon).", "PBEsol single point, with a search for lower electronic states, in the DFT code, 6 runs (204 to 205 atoms): 30 to 102 s each on one H100."]}